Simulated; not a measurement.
{"formula": "CaV2O6", "space_group": "C2/m", "property": "Seebeck coefficient against doping and temperature", "of": {"carriers": "electrons"}, "method": {"name": "Boltzmann equation at a constant relaxation time, on HSE06's bands with spin–orbit coupling, as our own script fitted them to its levels and r²SCAN's", "program": "The DFT code and BoltzTraP2 26.3.1", "known_error": "In our only tests with gaps over 1 eV in r²SCAN, on three oxides and TiCoSb, whose gaps reach 2.2 eV, it fell short of all 14 measured coefficients, typically by a third."}, "notes": ["BoltzTraP2 interpolated the bands from 217 k-points that symmetry leaves distinct, and misses further points near the edges by about 2 meV.", "Each mass is that of one parabolic band with as many electrons and the same conductivity or Seebeck coefficient.", "While one sign of carrier conducts, the coefficient depends on how the relaxation time changes with energy, and not on its length. The second set of values has scattering in proportion to the density of states, which in doped crystals missed measurements by more, nearly always falling short, and sometimes had the wrong sign.", "Doping only moves the Fermi level in the static crystal's bands, which is crude at 10²¹ per cm³. Phonon drag and polarons are left out, and whether the crystal can be so doped or so heated isn't calculated.", "The remaining notes are on the crystal's structure and ground state.", "In our tests on thirteen oxides of pentavalent V, the gap in r²SCAN was from 13% narrower than the measured one to 30% wider, and more often wider."], "caution": "Some of these results are doubtful; see the notes after them.", "structure": {"cell": {"a": 10.114, "b": 3.636, "c": 7.132, "beta": 103.49}, "sites": [["Ca", "2a", 0, 0, 0], ["V", "4i", 0.2363, 0, 0.6712], ["O", "4i", 0.0903, 0, 0.7284], ["O", "4i", 0.246, 0, 0.3964], ["O", "4i", 0.3601, 0, 0.8739]], "relaxed_in": "r²SCAN", "starting_structure": "a calculated one from the Materials Project"}, "values": {"net_doping_per_cm3": [1e+18, 1e+19, 1e+20, 1e+21], "seebeck_coefficient_microvolt_per_K": {"300 K": [-817, -619, -422, -231], "600 K": [-881, -683, -484, -286], "900 K": [-895, -697, -499, -299]}, "seebeck_coefficient_with_scattering_by_density_of_states_microvolt_per_K": {"300 K": [-767, -569, -373, -196], "600 K": [-872, -674, -476, -282], "900 K": [-902, -704, -505, -307]}, "seebeck_coefficient_by_axis_microvolt_per_K": {"best conducting": {"300 K": [-843, -645, -447, -251], "600 K": [-892, -693, -495, -295], "900 K": [-900, -702, -504, -303]}, "second": {"300 K": [-774, -575, -378, -192], "600 K": [-858, -660, -462, -266], "900 K": [-885, -687, -488, -290]}, "third": {"300 K": [-746, -547, -350, -155], "600 K": [-804, -605, -407, -208], "900 K": [-831, -633, -434, -234]}}, "conductivity_over_relaxation_time_1e18_per_ohm_m_s": {"300 K": [0.0039, 0.039, 0.39, 3.7], "600 K": [0.0035, 0.035, 0.35, 3.5], "900 K": [0.0032, 0.032, 0.32, 3.1]}, "conductivity_over_relaxation_time_by_axis_1e18_per_ohm_m_s": {"best conducting": {"300 K": [0.0078, 0.078, 0.78, 8.0], "600 K": [0.0081, 0.081, 0.81, 8.2], "900 K": [0.0076, 0.076, 0.76, 7.5]}, "second": {"300 K": [0.0027, 0.027, 0.27, 2.3], "600 K": [0.0019, 0.019, 0.19, 1.8], "900 K": [0.0015, 0.015, 0.15, 1.5]}, "third": {"300 K": [0.0012, 0.012, 0.11, 0.94], "600 K": [0.00057, 0.0057, 0.056, 0.51], "900 K": [0.00037, 0.0037, 0.036, 0.34]}}, "fermi_level_above_the_conduction_band_bottom_eV": {"300 K": [-0.18, -0.12, -0.06, 0.0], "600 K": [-0.42, -0.3, -0.18, -0.05], "900 K": [-0.67, -0.49, -0.31, -0.12]}, "conductivity_mass_in_electron_masses": {"300 K": [7.2, 7.3, 7.3, 7.5], "600 K": [8.0, 8.0, 8.0, 8.1], "900 K": [8.9, 8.9, 8.9, 9.0]}, "seebeck_mass_in_electron_masses": {"300 K": [12, 12, 12, 12], "600 K": [10, 10, 10, 9.8], "900 K": [7.5, 7.5, 7.5, 7.2]}, "highest_power_factor_over_relaxation_time_1e10_W_per_m_K2_s": {"300 K": 20, "600 K": 28, "900 K": 28}, "doping_at_that_power_factor_per_cm3": {"300 K": 1e+21, "600 K": 1e+21, "900 K": 1e+21}, "seebeck_coefficient_at_that_power_factor_microvolt_per_K": {"300 K": -231, "600 K": -286, "900 K": -299}, "gap_of_these_bands_eV": 4.51}, "ground_state": {"method": "r²SCAN", "program": "dft", "energy_above_hull_meV_per_atom": 0, "magnetic_order": "none"}, "notes_on_the_results": {"notes": ["The electrons are so heavy that they may hop rather than move in bands, which the calculation assumes.", "The bands are r²SCAN's, corrected by a fit to HSE06's own levels at 55 k-points. Near the edges the fit misses a point that is left out of it by about 5 meV, on average.", "The bands have a gap of 4.51 eV, against a gap of 3.21 eV in r²SCAN with spin–orbit coupling.", "Within 0.3 eV of their bottom, the conduction bands have minima at the zone-boundary point k = (0.5, 0.5, 0) (2 valleys), at the zone-boundary point k = (1, 0, 0) (one valley, 0.02 eV higher) and at a point near k = (1, 0.43, 0) (2 valleys, 0.07 eV higher). Here k is in the reciprocal axes of the conventional cell. Valleys with a barrier of under 15 meV between them count as one.", "The values without an axis are for grains of all orientations side by side. In so low a symmetry the axes are the conductivity's principal ones, which are found anew at each doping and temperature. It can conduct under 5% as well along the third as it does at best, so the coefficient there is of little use.", "The highest power factor is sought among the dopings of 10¹⁷ to 10²¹ per cm³ that give the coefficient the carriers' own sign, and leave the Fermi level within 0.5 eV of the gap. At 300, 600 and 900 K it is still rising at one of those limits.", "The remaining notes are on the crystal's structure and ground state.", "Only estimates put some other structures of this formula higher, so one may still be lower. They rest partly on a stored DFT result in the DFT code's r²SCAN, and partly on a structure that a learned potential relaxed, and DFT didn't."]}, "run_times": {"this_property": ["r²SCAN+SOC single point with band energies, 4 runs (9 atoms, 100 k-points): from 18 s (bands at 18 k-points) to 39 s (bands at 80 k-points) on 16 vCPUs, summing to 1.7 min.", "Gaussian-process model of a hybrid's correction to the bands, 3 runs: 1 to 3 s each on 4 vCPUs (AMD EPYC), summing to 6 s.", "HSE06+SOC single point with band energies, 2 runs (9 atoms, 50 k-points, light settings): 4.5 min (bands at 16 k-points) and 16 min (bands at 21 k-points) on 16 vCPUs.", "BoltzTraP2, band interpolation and Boltzmann transport (9 atoms, 10 bands, 217 irreducible k-points): 11 s on 4 vCPUs (AMD EPYC).", "BoltzTraP2, band interpolation and search for valleys (9 atoms, 10 bands, 217 irreducible k-points): 4 s on 4 vCPUs (AMD EPYC).", "Together these used 6.1 vCPU-hours."]}}